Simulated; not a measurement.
{"material": "amorphous SiO₂/largely crystalline HfO₂ with an oxide layer of 75% Al and 25% Sc", "family": "dipole layers between amorphous silica and largely crystalline hafnia", "design": {"dopant": "Sc", "codopant": "Al", "share": 75}, "added_cations_1e14_per_cm2": {"Al": 5.44, "Sc": 1.81}, "method": "Learned potentials made this structure. NEP89 quenched the two films, and PET-MAD relaxed them, and then, with every mass set to 25 u, melted the middle of the stack at 5000 K, held it at 3200 K for 4.5 ps, cooled it to 1400 K in 9 ps and then to 100 K, and relaxed it. r²SCAN at 500 eV (PAW, Γ point, dipole correction) then relaxed it for up to 12 steps, towards 0.12 eV/Å. Atoms tagged 0 stayed where the potentials put them, and those tagged 2 moved as one body. The undoped stacks' and crystalline oxides' values were calculated beforehand in the DFT code, with the same PAW files. A threshold shift is the vacuum step of a blank, which is the same stack with a layer of HfO₂, less this stack's.", "check_against_measurements": "This method missed its check: for six elements, differences between mean shifts were 0.32 V off, where 0.25 was allowed and predicting no change gives 0.44. That supports a large change's direction, and not its size. The other quantities are unchecked. Measured with Al alone, in other stacks: +40 mV for each 10¹⁴/cm² (Suarez-Segovia et al., IEEE Electron Device Letters), and +0.12 V for 0.56 nm of its oxide (Zheng et al., IEEE Transactions on Electron Devices, 2022). Measured with Sc alone, in other stacks: −0.05 V for a whole film of its oxide, with fixed charge taken out (Adachi et al., ECS Transactions 11(4), 157, 2007).", "limits": "There is no silicon channel, gate metal or fixed charge, and the layer was put at the interface by hand. The potentials have no explicit long-range electrostatics. PET-MAD's energies favour large dipoles more than r²SCAN's do, so it probably exaggerates differences between layers. The slab's free faces can set its gap. The melt's height is fixed by an assumed volume for each oxide, which the added thickness mostly repeats.", "note": "This is one small glass. Its step scatters from glass to glass by 0.6 to 1.2 V, depending on the layer, so only the mean of many is a prediction. A state's shares are as the DFT code divides it among the atoms, and another division would give other shares.", "zero_of_the_shifts": "The blank only adds HfO₂ to HfO₂, which should shift nothing, yet its vacuum step lies 0.26 ± 0.05 V from that of the stack with no layer, for an unknown cause. So the zero of these shifts is unsure by about that much, and those from the blank were mostly more negative than the measured ones.", "threshold_shift_of_all_cells_V": {"mean": 0.098, "standard_error": 0.076, "cells": 128, "mean_from_the_stack_with_no_layer": 0.363}, "r2SCAN": {"vacuum_step_hafnia_less_silica_eV": -0.796, "slab_gap_eV": 3.453, "highest_filled_state_shares": {"Si": 0.01, "O": 0.95, "Hf": 0.01, "Al": 0.04, "Sc": 0.0}, "lowest_empty_state_shares": {"Si": 0.01, "O": 0.19, "Hf": 0.0, "Al": 0.01, "Sc": 0.78}, "threshold_shift_V": -1.296, "largest_force_left_eV_per_angstrom": 0.115, "dopants": {"Al": {"effective_coordination_number": 3.88, "oxygen_bond_angstrom": 1.777, "share_of_its_oxygens_on_Si": 0.57, "share_of_its_oxygens_on_Hf": 0.33}, "Sc": {"effective_coordination_number": 4.12, "oxygen_bond_angstrom": 2.023, "share_of_its_oxygens_on_Si": 0.88, "share_of_its_oxygens_on_Hf": 0.0}}, "Si_O_Si_bridges": 40, "oxygens_on_one_Si": 16, "O_O_bonds": 0}, "structure_from_the_learned_potentials": {"cell_angstrom": [10.5, 10.5, 29.0], "elements": "Si O Si Si Si O O O O Si O O Si O O O O O Si O O Si O O Si Si O Si O Si O O O O Si O O Si O Si O O O Si Si O Si Si Si O Si O O O Si O O O O O O O O Si O O O O O Si O O O Hf Hf Hf Hf Hf Hf O Hf O Hf O O O O O Hf Hf O O O O Hf O O O Hf O O O O O Hf O O O O Hf Hf Hf Hf O O O O O O O O Hf O Hf O O O Hf O O O O Hf O O O O Hf O Hf O O Hf O Al O Al O Al Al O Sc Sc O O O O O O Al O O O Al", "tags": "11110110001110111110001100100110001001000111100100111100011001000011011112122121111121212221122221111212121121221211221111211221112211222222122211111111111111111111", "positions_angstrom": [[1.244, 1.144, 14.92], [10.136, 7.122, 12.37], [7.237, 8.971, 15.833], [2.538, 7.68, 9.711], [8.864, 7.868, 6.607], [7.997, 1.746, 13.28], [1.847, 7.179, 11.068], [5.533, 2.681, 6.945], [7.373, 4.471, 6.305], [2.384, 2.802, 9.16], [3.45, 8.974, 10.112], [9.155, 4.047, 10.547], [4.419, 4.71, 12.166], [10.433, 10.126, 8.835], [3.762, 9.259, 14.484], [9.253, 1.431, 10.141], [8.582, 8.272, 10.556], [3.253, 1.686, 9.955], [7.563, 7.552, 9.558], [9.747, 3.645, 5.656], [7.304, 3.575, 8.749], [9.928, 2.061, 6.036], [6.568, 5.562, 15.022], [1.484, 8.757, 13.306], [4.35, 5.27, 9.064], [6.373, 3.944, 7.455], [1.617, 10.197, 15.542], [0.784, 9.171, 7.823], [3.167, 4.187, 8.945], [1.22, 7.294, 12.572], [0.234, 2.455, 12.036], [6.188, 0.344, 5.926], [8.029, 0.079, 7.771], [1.421, 7.861, 8.509], [10.16, 2.806, 10.581], [2.064, 2.247, 7.697], [4.922, 0.519, 8.278], [5.097, 9.448, 13.652], [10.311, 8.581, 6.686], [8.949, 4.845, 6.437], [3.718, 6.763, 9.144], [1.844, 6.241, 13.554], [7.573, 7.056, 12.659], [8.406, 4.651, 9.26], [4.823, 1.212, 9.793], [1.906, 10.106, 7.14], [2.13, 1.106, 6.564], [8.779, 7.965, 12.161], [5.07, 1.144, 6.778], [5.334, 5.141, 7.796], [4.974, 8.933, 10.691], [5.052, 8.57, 12.273], [5.735, 2.331, 10.482], [7.611, 5.95, 9.739], [7.746, 10.481, 6.165], [3.649, 1.097, 5.98], [9.071, 6.394, 5.932], [4.91, 4.987, 10.602], [5.326, 3.631, 13.171], [9.815, 1.931, 7.665], [0.899, 1.515, 5.565], [5.35, 10.494, 10.734], [9.45, 4.824, 7.994], [9.256, 0.728, 8.604], [8.181, 7.773, 8.092], [7.981, 8.925, 5.726], [4.811, 6.053, 12.977], [8.907, 9.454, 12.753], [8.751, 1.072, 5.448], [2.229, 8.934, 14.747], [6.05, 8.095, 9.808], [0.938, 3.142, 9.723], [0.016, 7.53, 18.255], [7.0, 9.115, 23.122], [3.525, 10.154, 19.403], [8.75, 6.531, 22.024], [5.247, 1.28, 22.021], [3.616, 5.008, 19.407], [5.248, 6.529, 22.025], [6.979, 1.337, 18.027], [7.007, 5.132, 19.465], [8.911, 2.561, 16.185], [0.048, 3.971, 16.085], [3.731, 6.282, 17.884], [1.746, 10.41, 23.492], [6.416, 9.042, 17.251], [0.003, 5.123, 21.544], [1.727, 5.99, 19.569], [10.499, 9.118, 23.123], [1.748, 6.53, 22.028], [10.495, 10.372, 21.539], [1.895, 1.048, 19.928], [3.103, 3.393, 18.422], [3.496, 10.367, 21.537], [10.499, 3.866, 23.125], [7.0, 2.393, 21.733], [1.746, 2.716, 23.549], [3.502, 0.958, 17.797], [8.879, 2.114, 18.234], [5.426, 3.862, 19.236], [8.707, 6.267, 19.901], [8.75, 7.967, 23.55], [8.722, 0.987, 19.946], [5.248, 10.408, 23.494], [6.961, 10.273, 19.405], [10.5, 7.648, 21.733], [8.343, 3.77, 19.109], [5.521, 3.085, 16.246], [8.746, 10.409, 23.498], [1.708, 1.972, 18.17], [8.75, 1.28, 22.023], [3.499, 9.116, 23.122], [10.305, 9.708, 19.473], [1.748, 7.97, 23.552], [5.332, 9.02, 19.702], [9.145, 5.279, 16.91], [7.0, 10.366, 21.538], [3.498, 7.642, 21.736], [5.159, 1.056, 19.858], [6.695, 6.211, 17.749], [1.748, 8.966, 19.414], [5.258, 7.66, 18.236], [10.498, 2.4, 21.73], [5.084, 2.308, 17.974], [1.26, 2.196, 16.167], [6.999, 7.642, 21.734], [8.745, 5.158, 23.495], [2.013, 7.481, 17.899], [8.483, 9.022, 19.303], [1.267, 5.49, 16.702], [5.248, 2.716, 23.547], [3.495, 5.115, 21.542], [10.203, 5.624, 18.781], [5.252, 6.348, 19.933], [6.996, 5.116, 21.539], [3.498, 2.393, 21.734], [5.246, 5.157, 23.497], [3.497, 3.864, 23.125], [8.75, 2.717, 23.551], [1.746, 1.282, 22.02], [0.215, 3.447, 18.232], [5.249, 7.967, 23.548], [6.999, 3.864, 23.123], [1.748, 5.159, 23.504], [2.26, 5.87, 15.197], [3.651, 4.909, 15.254], [5.207, 4.273, 14.988], [3.618, 8.78, 17.826], [8.531, 1.352, 14.965], [6.246, 6.741, 13.675], [8.195, 7.698, 15.801], [6.137, 1.932, 12.419], [9.511, 0.725, 12.481], [6.145, 8.48, 14.558], [2.16, 1.698, 13.743], [5.514, 0.451, 13.5], [10.198, 0.976, 14.383], [2.138, 7.661, 15.768], [2.93, 4.059, 12.168], [1.651, 3.23, 13.029], [0.679, 4.037, 14.27], [7.818, 10.41, 15.54], [10.46, 0.665, 18.089], [7.72, 6.111, 16.306]]}, "structure_after_r2SCAN": {"cell_angstrom": [10.5, 10.5, 29.0], "elements": "Si O Si Si Si O O O O Si O O Si O O O O O Si O O Si O O Si Si O Si O Si O O O O Si O O Si O Si O O O Si Si O Si Si Si O Si O O O Si O O O O O O O O Si O O O O O Si O O O Hf Hf Hf Hf Hf Hf O Hf O Hf O O O O O Hf Hf O O O O Hf O O O Hf O O O O O Hf O O O O Hf Hf Hf Hf O O O O O O O O Hf O Hf O O O Hf O O O O Hf O O O O Hf O Hf O O Hf O Al O Al O Al Al O Sc Sc O O O O O O Al O O O Al", "tags": "11110110001110111110001100100110001001000111100100111100011001000011011112122121111121212221122221111212121121221211221111211221112211222222122211111111111111111111", "positions_angstrom": [[1.121, 0.891, 14.783], [10.028, 6.917, 12.217], [7.062, 8.695, 15.815], [2.524, 7.664, 9.688], [8.864, 7.868, 6.607], [7.842, 1.438, 13.178], [1.772, 7.1, 10.963], [5.533, 2.681, 6.945], [7.373, 4.471, 6.305], [2.384, 2.802, 9.16], [3.398, 8.974, 10.098], [9.16, 4.041, 10.539], [4.374, 4.551, 12.108], [10.433, 10.126, 8.835], [3.598, 8.837, 14.445], [9.22, 1.407, 10.137], [8.476, 8.273, 10.583], [3.245, 1.67, 9.943], [7.515, 7.547, 9.534], [9.747, 3.645, 5.656], [7.304, 3.575, 8.749], [9.928, 2.061, 6.036], [6.423, 5.3, 14.943], [1.32, 8.575, 13.194], [4.35, 5.27, 9.064], [6.373, 3.944, 7.455], [1.484, 9.952, 15.412], [0.784, 9.171, 7.823], [3.167, 4.187, 8.945], [1.107, 7.126, 12.438], [0.141, 2.383, 12.063], [6.188, 0.344, 5.926], [8.029, 0.079, 7.771], [1.421, 7.861, 8.509], [10.138, 2.782, 10.601], [2.064, 2.247, 7.697], [4.922, 0.519, 8.278], [4.925, 9.204, 13.66], [10.311, 8.581, 6.686], [8.949, 4.845, 6.437], [3.718, 6.763, 9.144], [1.781, 6.047, 13.34], [7.494, 6.912, 12.646], [8.404, 4.649, 9.259], [4.807, 1.197, 9.782], [1.906, 10.106, 7.14], [2.13, 1.106, 6.564], [8.697, 7.825, 12.157], [5.07, 1.144, 6.778], [5.334, 5.141, 7.796], [4.922, 8.904, 10.67], [4.975, 8.444, 12.213], [5.748, 2.279, 10.476], [7.589, 5.947, 9.721], [7.746, 10.481, 6.165], [3.649, 1.097, 5.98], [9.071, 6.394, 5.932], [4.911, 4.909, 10.57], [5.243, 3.445, 13.108], [9.815, 1.931, 7.665], [0.899, 1.515, 5.565], [5.28, 10.479, 10.778], [9.45, 4.824, 7.994], [9.256, 0.728, 8.604], [8.181, 7.773, 8.092], [7.981, 8.925, 5.726], [4.733, 5.903, 12.906], [8.893, 9.278, 12.812], [8.751, 1.072, 5.448], [2.031, 8.631, 14.662], [6.004, 8.117, 9.741], [0.933, 3.079, 9.755], [-0.304, 7.035, 18.148], [6.639, 8.716, 22.969], [3.181, 9.747, 19.24], [8.389, 6.132, 21.87], [4.887, 0.88, 21.868], [3.298, 4.63, 19.269], [4.887, 6.129, 21.871], [6.655, 1.012, 17.891], [6.679, 4.764, 19.321], [8.692, 2.268, 16.037], [-0.156, 3.688, 16.026], [3.424, 5.898, 17.761], [1.386, 10.01, 23.339], [6.151, 8.746, 17.18], [-0.358, 4.723, 21.391], [1.414, 5.573, 19.488], [10.138, 8.718, 22.97], [1.387, 6.13, 21.875], [10.135, 9.972, 21.386], [1.498, 0.627, 19.776], [2.793, 2.991, 18.324], [3.136, 9.967, 21.384], [10.138, 3.466, 22.972], [6.639, 1.993, 21.58], [1.386, 2.316, 23.395], [3.169, 0.567, 17.649], [8.545, 1.779, 18.07], [5.12, 3.49, 19.076], [8.331, 5.923, 19.789], [8.389, 7.567, 23.397], [8.401, 0.643, 19.783], [4.887, 10.008, 23.34], [6.636, 9.902, 19.235], [10.139, 7.248, 21.58], [8.098, 3.459, 18.972], [5.251, 2.797, 16.148], [8.386, 10.009, 23.344], [1.398, 1.585, 18.032], [8.389, 0.88, 21.869], [3.138, 8.716, 22.968], [9.996, 9.421, 19.327], [1.388, 7.57, 23.398], [4.999, 8.645, 19.556], [8.913, 4.927, 16.813], [6.64, 9.966, 21.384], [3.137, 7.242, 21.582], [4.812, 0.676, 19.698], [6.409, 5.88, 17.625], [1.386, 8.594, 19.212], [4.928, 7.294, 18.094], [10.138, 2.0, 21.577], [4.748, 1.945, 17.832], [1.062, 1.925, 16.035], [6.639, 7.243, 21.581], [8.385, 4.758, 23.341], [1.659, 7.046, 17.708], [8.196, 8.693, 19.164], [1.079, 5.167, 16.604], [4.888, 2.316, 23.394], [3.134, 4.715, 21.388], [9.888, 5.197, 18.808], [4.922, 5.975, 19.783], [6.636, 4.717, 21.386], [3.137, 1.993, 21.58], [4.886, 4.758, 23.344], [3.137, 3.465, 22.971], [8.39, 2.317, 23.397], [1.385, 0.882, 21.866], [-0.049, 3.108, 18.094], [4.888, 7.567, 23.395], [6.638, 3.464, 22.969], [1.388, 4.759, 23.351], [1.959, 5.447, 14.974], [3.477, 4.682, 15.083], [5.033, 4.037, 14.924], [3.29, 8.384, 17.671], [8.388, 1.018, 14.851], [6.164, 6.528, 13.638], [8.018, 7.423, 15.8], [5.961, 1.67, 12.416], [9.414, 0.548, 12.344], [6.014, 8.244, 14.515], [2.062, 1.487, 13.645], [5.286, 0.232, 13.578], [10.074, 0.775, 14.244], [1.775, 7.333, 15.61], [2.899, 3.856, 12.058], [1.636, 3.072, 12.994], [0.781, 3.954, 14.29], [7.704, 10.113, 15.537], [10.119, 0.351, 17.894], [7.531, 5.829, 16.262]]}, "run_times": ["melt and quench of 2 cells with the learned potential PET-MAD, 64 runs (164 atoms): 2,439 to 7,395 s each on 4 vCPUs (AMD EPYC, Intel Xeon).", "r²SCAN relaxation, 128 runs (164 atoms): 96 to 941 s each on 16 vCPUs (AMD EPYC, Intel Xeon).", "HSE06 single point, 4 runs (164 atoms): 360 to 808 s each on 16 vCPUs (AMD EPYC, Intel Xeon)."]}